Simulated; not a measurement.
{"formula": "EuYIn2", "space_group": "P4/mmm", "property": "Mössbauer parameters", "of": {"nucleus": "151Eu"}, "method": {"name": "r²SCAN", "program": "dft", "known_error": "In our tests its isomer shifts missed 26 measured ones by 1.3 mm/s on average, of a range of 14."}, "notes": ["The parameters are for atoms at rest. Velocities are for the γ ray of 21.54 keV. The coupling is eQVzz, for the ground level's tabulated quadrupole moment Q of +903 mb (Stone, IAEA, INDC(NDS)-0833, 2021).", "The isomer shift is against EuF₃, from the density at the nucleus by a straight line that is fitted to the measured shifts of 26 sites. It spreads the shifts of Eu(II) about half as widely again as they are measured. For Eu(III) it has held only in oxides and a fluoride. Beside Cl and Br, r²SCAN left that ion partly divalent, and its shift 4 mm/s too low. We haven't compared this nucleus's calculated couplings with measured ones.", "Spin–orbit coupling is left out, which can move the gradients at and beside Eu and In. In our tests it moved some heavy elements' by next to nothing, and Bi's in Bi₂Se₃ by over half.", "The gradients are those of the magnetic state, whose order, uneven filling of the orbitals or slight distortion can give a site a gradient or an asymmetry that the structure's symmetry forbids.", "In a metal, Eu that is really trivalent or of intermediate valence can come out too nearly divalent, with a shift that is several mm/s too low.", "The remaining notes are on the crystal's structure and ground state.", "r²SCAN puts Eu's filled 4f levels too high, which narrows the gap of a compound of divalent Eu or closes it, and its volume can be 5% too small.", "A non-collinear magnetic order, of which none was calculated, may be lower.", "r²SCAN can choose the wrong magnetic order in a metal."], "caution": "The crystal's structure or ground state is in some doubt; see the notes after the results.", "structure": {"cell": {"a": 3.839, "c": 7.694}, "sites": [["Eu", "1a", 0, 0, 0], ["Y", "1b", 0, 0, 0.5], ["In", "2h", 0.5, 0.5, 0.2675]], "relaxed_in": "r²SCAN", "starting_structure": "a calculated one from the Alexandria database"}, "values": {"sites": {"Eu": {"isomer_shift_mm_per_s": -8.7, "quadrupole_coupling_mm_per_s": -4.87, "Vzz_1e21_V_per_m2": -3.88, "asymmetry": 0.21, "Vzz_axis": "along c"}}}, "ground_state": {"method": "r²SCAN", "program": "dft", "energy_above_hull_meV_per_atom": 4, "magnetic_order": "antiferromagnetic", "kind_of_order_is_decided_in_this_method": false}, "notes_on_the_results": {"notes": ["No hyperfine field is given, since in our tests at Eu and Gd its contact part was 3 to 8 times the whole measured field.", "The remaining notes are on the crystal's structure and ground state.", "Learned potentials relaxed some other structures of this formula and put them higher, and DFT didn't calculate them, so one may still be lower.", "The magnetic order is undecided, since the lowest states are too close to rank with confidence.", "In its magnetic order, a distortion strains the crystal by up to 0.4%, which is averaged out in the structure that is given."]}, "run_times": {"this_property": ["r²SCAN single point with electric field gradients, 2 runs (8 atoms, spin-polarised): 55 s (792 k-points) and 90 s (1,782 k-points) on 16 vCPUs (Intel Xeon)."]}}